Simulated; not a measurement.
{"formula": "Tl2AcBiS4", "space_group": "P2/m", "property": "relaxed structure and formation energy", "method": {"name": "r²SCAN+rVV10", "program": "dft", "known_error": "On compounds with a large volume per atom in our tests, it missed measured formation enthalpies by 0.06 eV per atom and volumes by 1.7% on average."}, "notes": ["A learned potential took the relaxation's first steps, and DFT finished it. No distortion of lower symmetry was looked for, except any that an order of spins or orbitals brings, so the crystal may be unstable against one.", "The values with spin–orbit coupling rest on a further run, with no atom moved. All the others leave it out. In our tests on four compounds of Pb, formation energies lay 0.12 eV per atom below measured enthalpies on average without the coupling, and 0.03 below with it.", "The hull is built from a list of measured and predicted phases of these elements, in the same method. Most of those were relaxed by a learned potential and then loosely by DFT, which in a few left the potential's cell as it was.", "Without spin–orbit coupling, which lowers free atoms of Tl, Pb, Bi and Po, the cohesive energy is too high.", "A label such as Tl1 counts that element's sites, in the structure's order.", "Our list of phases has no other structure of this formula, so none was compared.", "Actinium has no stable isotope, so this crystal is radioactive.", "Its two gaps alone don't show whether spin–orbit coupling has inverted the bands.", "Without spin–orbit coupling, the gap in r²SCAN+rVV10 of a compound of Pb, Bi or Po can be far wider than the real one, as it is in PbTe and Bi₂Te₃.", "With spin–orbit coupling a gap in r²SCAN+rVV10 is usually too narrow, unless the bands are inverted, so it needn't be nearer the real one than the gap without."], "structure": {"cell": {"a": 7.352, "b": 4.259, "c": 7.765, "beta": 108.54}, "sites": [["Tl", "1a", 0, 0, 0], ["Tl", "1e", 0.5, 0.5, 0], ["Bi", "1f", 0, 0.5, 0.5], ["Ac", "1g", 0.5, 0, 0.5], ["S", "2m", 0.2278, 0, 0.7119], ["S", "2n", 0.2504, 0.5, 0.285]], "relaxed_in": "r²SCAN+rVV10", "before_relaxation": {"source": "a calculated one from the Alexandria database", "space_group": "P2/m", "cell": {"a": 7.415, "b": 4.3, "c": 7.869, "beta": 108.5}, "sites": [["Tl", "1a", 0, 0, 0], ["Tl", "1e", 0.5, 0.5, 0], ["Bi", "1f", 0, 0.5, 0.5], ["Ac", "1g", 0.5, 0, 0.5], ["S", "2m", 0.2278, 0, 0.7091], ["S", "2n", 0.2528, 0.5, 0.2885]]}}, "values": {"formation_energy_eV_per_atom": -1.099, "energy_above_hull_meV_per_atom": 41, "cohesive_energy_eV_per_atom": 4.02, "band_gap_eV": 0.96, "gap_is_direct": false, "least_direct_gap_eV": 1.33, "density_g_per_cm3": 7.01, "volume_Å3_per_atom": 28.82, "magnetic_order": "none", "formation_energy_with_spin_orbit_eV_per_atom": -1.016, "band_gap_with_spin_orbit_eV": 0.42, "least_direct_gap_with_spin_orbit_eV": 0.77, "dimensions_of_bonding": 3, "is_polar": false, "nearest_neighbours_Å": {"Bi–S": 2.85, "Ac–S": 2.96, "Tl–S": 3.19}, "neighbours": {"Tl1": "6 S (2 at 3.19 and 4 at 3.20 Å) [TlS₆ octahedron, angles 80 to 100°]", "Tl2": "6 S (4 at 3.27 and 2 at 3.29 Å) [TlS₆ octahedron, angles 81 to 99°]", "Bi": "6 S (2 at 2.85 and 4 at 2.88 Å) [BiS₆ octahedron, angles 85 to 95°]", "Ac": "6 S (4 at 2.96 and 2 at 2.97 Å) [AcS₆ octahedron, angles 85 to 95°]", "S1": "2 Bi at 2.88 Å, 1 Ac at 2.97 Å and 3 Tl (1 at 3.19 and 2 at 3.27 Å)", "S2": "1 Bi at 2.85 Å, 2 Ac at 2.96 Å and 3 Tl (2 at 3.20 and 1 at 3.29 Å)"}, "lowest_mixture_of_other_formulas": [{"formula": "Tl4Bi2S5", "space_group": "Pnma", "share_of_atoms": 0.55, "formation_energy_eV_per_atom": -0.49, "structure_is_from": "the Materials Project"}, {"formula": "TlAc5S8", "space_group": "I-4", "share_of_atoms": 0.35, "formation_energy_eV_per_atom": -2.343, "structure_is_by_analogy": true}, {"formula": "TlBiS2", "space_group": "R-3m", "share_of_atoms": 0.1, "formation_energy_eV_per_atom": -0.502, "structure_is_from": "the Materials Project"}], "energy_above_that_mixture_meV_per_atom": 41}, "notes_on_the_results": {"notes": ["Through its 6 S, Tl1 shares edges with 6 Tl, 4 Bi and 2 Ac, and corners with 6 Ac. Through its 6 S, Tl2 shares edges with 6 Tl, 2 Bi and 4 Ac, and corners with 6 Bi. Through its 6 S, Bi shares edges with 6 Tl, 2 Bi and 4 Ac, and corners with 6 Tl. Through its 6 S, Ac shares edges with 6 Tl, 4 Bi and 2 Ac, and corners with 6 Tl.", "The formation energy is relative to hcp Tl, rhombohedral Bi, fcc Ac and orthorhombic S₈.", "No moments survive from a start with parallel spins.", "The band gap is indirect, from the zone-boundary point k = (0, 0, 0.5) to Γ. The least direct gap lies at Γ. Here k is in the reciprocal axes of the conventional cell."]}, "run_times": {"relaxation_and_ground_state": ["The learned potential PET-MAD, first guess at the structure, which DFT may not use (8 atoms): 12 s on 4 vCPUs (AMD EPYC).", "r²SCAN+rVV10 single point, 2 runs (8 atoms): 28 s (32 k-points) and 84 s (48 k-points, spin-polarised) on 4 vCPUs (Intel Xeon).", "r²SCAN+rVV10 single point (8 atoms, 256 k-points): 24 s on 16 vCPUs (AMD EPYC).", "r²SCAN+rVV10 relaxation, 2 runs (8 atoms): 28 s (168 k-points, 4 steps) and 34 s (80 k-points, 8 steps) on 16 vCPUs (AMD EPYC).", "r²SCAN+rVV10 single point with band energies (8 atoms, 48 k-points, bands at 109 k-points): 8 s on 16 vCPUs (AMD EPYC).", "r²SCAN+rVV10 single point with band energies (8 atoms, 48 k-points, bands at 41 k-points): 37 s on 4 vCPUs (Intel Xeon).", "r²SCAN+rVV10+SOC single point with band energies, 2 runs (8 atoms, 32 k-points): 30 s (bands at 10 k-points) and 93 s (with a search for the band edges over many further k-points) on 16 vCPUs.", "Together these used 69 vCPU-minutes."]}}